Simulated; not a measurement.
{"formula": "Cs2MgVCl6", "space_group": "P-3m1", "property": "electric field gradients and quadrupole couplings", "method": {"name": "r²SCAN+U+rVV10 (U = 1 eV on V)", "program": "dft", "known_error": "In our tests on 74 crystals, none a known magnet or with a U, 83 quadrupole couplings lay typically 10% from the measured ones, but small ones can be far off, and in four salts with nearly degenerate d orbitals Fe's Mössbauer splittings were mostly 1.6 to 3 times too large."}, "notes": ["The gradients are for atoms at rest. Vzz is the tensor's principal value of largest size. A coupling is the size of eQVzz/h, for the isotope's tabulated quadrupole moment Q (Stone, IAEA, INDC(NDS)-0833, 2021).", "The gradients are those of the magnetic state, whose order, uneven filling of the orbitals or slight distortion can give a site a gradient or an asymmetry that the structure's symmetry forbids. Where it makes a site's atoms differ, the largest is given. An NQR line leaves out the hyperfine field of that order, which would split it.", "The remaining notes are on the crystal's structure and ground state.", "In our tests on five chlorides and bromides, the gap in r²SCAN with a U was up to 1.5 eV too narrow.", "r²SCAN+U+rVV10 can choose the wrong magnetic order, or give one to a crystal that really has none."], "structure": {"cell": {"a": 7.178, "c": 6.103}, "sites": [["Cs", "2d", "1/3", "2/3", 0.2553], ["Mg", "1a", 0, 0, 0], ["V", "1b", 0, 0, 0.5], ["Cl", "6i", 0.1586, 0.8414, 0.7498]], "relaxed_in": "r²SCAN+U+rVV10 (U = 1 eV on V)", "starting_structure": "a calculated one, made by putting other elements into a structure from the Materials Project or the Crystallography Open Database and relaxing it with the learned potential PET-OMat"}, "values": {"sites": {"Cs": {"Vzz_1e21_V_per_m2": 3.56, "asymmetry": 0.0, "isotope": "133Cs", "quadrupole_coupling_size_MHz": 0.296, "highest_NQR_line_MHz": 0.063}, "Mg": {"Vzz_1e21_V_per_m2": -0.27, "asymmetry": 0.0, "isotope": "25Mg", "quadrupole_coupling_size_MHz": 1.28, "highest_NQR_line_MHz": 0.384}, "V": {"Vzz_1e21_V_per_m2": -0.164, "asymmetry": 0.02, "isotope": "51V", "quadrupole_coupling_size_MHz": 0.206, "highest_NQR_line_MHz": 0.044}, "Cl": {"Vzz_1e21_V_per_m2": -5.37, "asymmetry": 0.56, "Vzz_axis": "at right angles to c", "isotope": "35Cl", "quadrupole_coupling_size_MHz": 10.6, "highest_NQR_line_MHz": 5.58}}}, "ground_state": {"method": "r²SCAN+U+rVV10", "program": "dft", "energy_above_hull_meV_per_atom": 6, "magnetic_order": "antiferromagnetic"}, "notes_on_the_results": {"notes": ["By Löwdin's projections, Cl's p orbital along the axis of Vzz holds 1.89 electrons, and the two across it 1.84 each on average. These counts move charge from anions to cations, so they compare only between sites with like neighbours, and to about 0.03 electron. In our tests an imbalance of under 0.2 electron followed the gradient poorly."]}, "run_times": {"this_property": ["r²SCAN+U+rVV10 single point with electric field gradients (20 atoms, 108 k-points, spin-polarised): 21 s on 16 vCPUs (AMD EPYC).", "r²SCAN+U+rVV10 single point (20 atoms, 108 k-points, spin-polarised): 67 s on 16 vCPUs (Intel Xeon).", "Together these used 23 vCPU-minutes."]}}